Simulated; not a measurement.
{"formula": "Ni3RuPt", "space_group": "P-1", "property": "band gap", "method": {"name": "HSE06, without phonons or spin–orbit coupling", "program": "dft", "known_error": "In our tests HSE06 closed several narrow gaps, of up to 0.3 eV, and an optical one of 0.75 eV. A zero can also be false where the real crystal has a lower symmetry."}, "notes": ["The remaining notes are on the crystal's structure and ground state.", "The magnetic orders were compared without spin–orbit coupling, which is strong on Ru, and can change which is lowest.", "r²SCAN can give a metal moments that are too large, or that the real one lacks, and can choose the wrong order."], "values": {"band_gap_eV": 0.0}, "structure": {"cell": {"a": 4.459, "b": 4.53, "c": 6.837, "alpha": 109.34, "beta": 102.81, "gamma": 99.16}, "sites": [["Ni", "2i", 0.2379, 0.3963, 0.0511], ["Ni", "2i", 0.2419, 0.0043, 0.247], ["Ni", "2i", 0.2525, 0.5976, 0.4503], ["Ru", "2i", 0.2569, 0.8047, 0.8578], ["Pt", "2i", 0.2618, 0.2082, 0.6535]], "relaxed_in": "r²SCAN", "starting_structure": "a calculated one from the Alexandria database"}, "ground_state": {"method": "r²SCAN", "program": "dft", "energy_above_hull_meV_per_atom": 104, "band_gap_eV": 0.0, "band_gap_with_spin_orbit_eV": 0.0, "magnetic_order": "ferromagnetic"}, "notes_on_the_results": {"notes": ["Neither spin has a gap at the Fermi level in HSE06.", "HSE06's result is from a start with a U on the d or f orbitals (but none in the result), which ends 10 meV per atom below the usual start, with no atom moved."]}, "run_times": {"this_property": ["HSE06 single point with band energies, 2 runs (10 atoms, 140 k-points, bands at 17 k-points, spin-polarised): 2.3 to 6.3 min each on 16 vCPUs.", "HSE06 single point (10 atoms, 140 k-points, spin-polarised): 2.1 min on 16 vCPUs (AMD EPYC).", "Together these used 2.9 vCPU-hours."]}}